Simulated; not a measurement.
{"formula": "Na3Li2IrO6", "space_group": "C2/m", "property": "band gap", "method": {"name": "HSE06, without phonons or spin–orbit coupling", "program": "dft", "known_error": "In our one test on a magnet of a 4d or 5d metal HSE06's gap was about 2 eV wider than the measured one, and in 44 magnetic insulators of 3d metals it missed by 0.7 eV on average."}, "notes": ["HSE06 with spin–orbit coupling isn't set up here for magnets.", "Spin–orbit coupling, which is left out, may change this gap.", "An atomic sphere holds only a third to three quarters of a 4d or 5d ion's spin.", "Coordinates of k are in the reciprocal axes of the conventional cell.", "The remaining notes are on the crystal's structure and ground state.", "Without a U, r²SCAN can turn an insulating oxide or halide with moments into a metal.", "The magnetic orders were compared without spin–orbit coupling, which is strong on Ir, and can change which is lowest.", "r²SCAN can give a metal moments that are too large, or that the real one lacks, and can choose the wrong order."], "caution": "Some of these results are doubtful; see the notes after them.", "values": {"band_gap_eV": 0.58, "gap_type": "direct", "valence_top_at": "zone-boundary point k = (0, 1, 0)", "conduction_bottom_at": "zone-boundary point k = (0, 1, 0)", "least_direct_gap_eV": 0.58, "band_gap_with_spin_orbit_eV": null, "sizes_of_the_largest_moments_within_atomic_spheres_μB": {"Ir": 0.83, "O": 0.21}}, "structure": {"cell": {"a": 5.248, "b": 9.1, "c": 5.487, "beta": 108.48}, "sites": [["Na", "2a", 0, 0, 0], ["Na", "4g", 0, 0.3216, 0], ["Li", "4h", 0, 0.1678, 0.5], ["Ir", "2d", 0, 0.5, 0.5], ["O", "4i", 0.2714, 0, 0.7083], ["O", "8j", 0.2203, 0.3491, 0.7063]], "relaxed_in": "r²SCAN", "starting_structure": "a calculated one from the Alexandria database"}, "ground_state": {"method": "r²SCAN", "program": "dft", "energy_above_hull_meV_per_atom": 12, "band_gap_eV": 0.0, "band_gap_with_spin_orbit_eV": 0.0, "magnetic_order": "ferromagnetic"}, "notes_on_the_results": {"notes": ["Both edges belong to the majority spin.", "The conduction bands are as low at a point near k = (0, 0.4, 0), to within 0.01 eV.", "HSE06 can hold up moments and open a false gap in a compound of a 4d or 5d metal that is really a metal, as many ruthenates and molybdates are.", "The structure was relaxed as a metal's, since r²SCAN leaves it no gap."]}, "run_times": {"this_property": ["HSE06 single point with band energies, 3 runs (12 atoms, 5×5×5 k-mesh, spin-polarised): from 30 s (bands at 5 k-points) to 65 s (bands at 18 k-points) on 16 vCPUs, summing to 2.5 min.", "PBEsol+U single point, 6 runs (12 atoms, 3×3×3 k-mesh, spin-polarised): 5 to 11 s each on 4 vCPUs (Intel Xeon), summing to 42 s.", "PBEsol+U search for the lowest filling of the orbitals (12 atoms, 3×3×3 k-mesh, spin-polarised, light settings): 50 s on 4 vCPUs (Intel Xeon).", "Together these used 47 vCPU-minutes."]}}